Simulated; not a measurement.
{"formula": "Li(XeF2)3(AsF6)", "space_group": "P2_1", "property": "band gap under pressure", "method": {"name": "r²SCAN+rVV10, from cells of slightly less and more volume with the shape and atoms relaxed, at 0 K", "program": "dft", "known_error": "In our tests of r²SCAN on nine mostly stiff crystals without moments, the gap's dE/d ln V was on average 1.0 eV from the measured one and its dE/dP 7 meV per GPa, though a soft crystal's error per GPa can be many times that."}, "notes": ["Its molecules, chains or layers are only weakly bound to one another, so the modulus, and any slope per GPa, is rough.", "The slopes leave out spin–orbit coupling, which can change them.", "The remaining notes are on the crystal's structure and ground state.", "The gap of a halide in r²SCAN+rVV10 is typically 25 to 35% too narrow, by our tests.", "With spin–orbit coupling a gap in r²SCAN+rVV10 is usually too narrow, so it needn't be nearer the real one than the gap without."], "caution": "Some of these results are doubtful; see the notes after them.", "structure": {"cell": {"a": 6.75, "b": 12.984, "c": 6.723, "beta": 94.02}, "sites": [["Li", "2a", 0.1826, 0.0042, 0.2771], ["As", "2a", 0.299, 0.7413, 0.1916], ["Xe", "2a", 0.189, 0.0116, 0.777], ["Xe", "2a", 0.2229, 0.2713, 0.3067], ["Xe", "2a", 0.315, 0.5114, 0.7247], ["F", "2a", 0.0419, 0.7426, 0.1896], ["F", "2a", 0.0717, 0.4733, 0.8653], ["F", "2a", 0.0767, 0.1377, 0.3633], ["F", "2a", 0.0932, 0.9437, 0.5174], ["F", "2a", 0.2825, 0.7427, 0.9323], ["F", "2a", 0.2777, 0.0755, 0.0407], ["F", "2a", 0.2984, 0.8781, 0.1855], ["F", "2a", 0.302, 0.6079, 0.1932], ["F", "2a", 0.3163, 0.7455, 0.4499], ["F", "2a", 0.3617, 0.4027, 0.2582], ["F", "2a", 0.4384, 0.047, 0.414], ["F", "2a", 0.4433, 0.2454, 0.8068]], "relaxed_in": "r²SCAN+rVV10", "starting_structure": "a measured one from the Crystallography Open Database"}, "values": {"gap_slope_with_pressure_meV_per_GPa": -48.4, "gap_slope_with_log_volume_eV": 0.7, "least_direct_gap_slope_with_log_volume_eV": 0.51, "hydrostatic_bulk_modulus_GPa": 14.4}, "ground_state": {"method": "r²SCAN+rVV10", "program": "dft", "energy_above_hull_meV_per_atom": 12, "band_gap_eV": 3.68, "band_gap_with_spin_orbit_eV": 3.47, "magnetic_order": "none"}, "notes_on_the_results": {"notes": ["With 2% less and more volume (steps of 0.02 in ln V), and the shape and atoms relaxed, the pressure changes by +0.31 and −0.27 GPa, which is a bulk modulus of 14.4 GPa. Each 1% of volume changes a by 0.30%, b by 0.34% and c by 0.34%, and the angles too.", "The r²SCAN+rVV10 gap changes by −17 meV when squeezed and by +11 meV when stretched, so dE/d ln V is 0.70 eV and dE/dP is −48.4 meV per GPa.", "The least direct gap changes by −10 meV when squeezed and by +11 meV when stretched, so its dE/d ln V is 0.51 eV and its dE/dP is −35.2 meV per GPa.", "A slope of under 1 eV in the volume is within the method's error, so even its sign is unsure.", "The remaining notes are on the crystal's structure and ground state.", "Its volume ends 6% smaller than in the measured structure from which it began. The calculation leaves out thermal and zero-point expansion."]}, "run_times": {"this_property": ["r²SCAN+rVV10 relaxation in a fixed cell, 9 runs (34 atoms, 64 k-points): from 30 s (1 step) to 1.7 min (7 steps) on 16 vCPUs (AMD EPYC), summing to 11 min.", "r²SCAN+rVV10 single point with band energies, 3 runs (34 atoms, 16 k-points): from 15 s to 24 s (both of those: bands at 29 k-points) on 16 vCPUs (AMD EPYC), summing to 54 s.", "Together these used 3.1 vCPU-hours."]}}